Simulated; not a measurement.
{"formula": "MgAg", "space_group": "Pnma", "property": "electric field gradients and quadrupole couplings", "method": {"name": "r²SCAN", "program": "dft", "known_error": "In our tests on 74 crystals, 83 quadrupole couplings of various elements lay typically 10% from the measured ones, and within 25% four times in five, though small ones can be far off."}, "notes": ["The gradients are for atoms at rest. Vzz is the tensor's principal value of largest size. A coupling is the size of eQVzz/h, for the isotope's tabulated quadrupole moment Q (Stone, IAEA, INDC(NDS)-0833, 2021)."], "caution": "Some of these results are doubtful; see the notes after them.", "structure": {"cell": {"a": 5.314, "b": 4.784, "c": 5.718}, "sites": [["Mg", "4c", 0.1198, 0.25, 0.1228], ["Ag", "4c", 0.0906, 0.25, 0.6282]], "relaxed_in": "r²SCAN", "starting_structure": "a calculated one from the Open Quantum Materials Database"}, "values": {"sites": {"Mg": {"Vzz_1e21_V_per_m2": 0.34, "asymmetry": 0.01, "Vzz_axis": "along its bonds to Ag and Mg", "isotope": "25Mg", "quadrupole_coupling_size_MHz": 1.65, "highest_NQR_line_MHz": 0.495}, "Ag": {"Vzz_1e21_V_per_m2": -2.58, "asymmetry": 0.73}}}, "ground_state": {"method": "r²SCAN", "program": "dft", "energy_above_hull_meV_per_atom": 42, "magnetic_order": "none"}, "notes_on_the_results": {"notes": ["Among the atoms of Mg, Vzz lies along 2 different directions.", "At Ag, a coarser mesh of k-points may change the gradient by up to a quarter, or by 0.04 × 10²¹ V/m² where it is small.", "The remaining notes are on the crystal's structure and ground state.", "The crystal lies 42 meV per atom above another structure of this formula, a measured one (COD 1509456) in space group Pm-3m."]}, "run_times": {"this_property": ["r²SCAN single point with electric field gradients, 2 runs (8 atoms): 6 s (1,260 k-points) and 30 s (2,640 k-points) on 16 vCPUs."]}}